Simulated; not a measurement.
{"formula": "Cs4PaU3O12", "space_group": "Im-3m", "property": "Bader charges", "method": {"name": "r²SCAN+U (U = 1 eV on uranium), with Bader's analysis of the density", "program": "our DFT code", "known_error": "In our tests on over 100 crystals, our DFT code's and VASP's mean charges of an element differed by 0.01 e in the median, and by about 0.3 e at most, in perchlorates, where our DFT code's match a calculation with all the electrons."}, "notes": ["A Bader charge is not an oxidation state: in a salt it's usually smaller, and in an alloy it also counts how the atoms share the space.", "Our own script averages the atoms' charges, and gives any maximum of the density on a bond between two like atoms of a non-metal or metalloid to those atoms.", "The values leave out spin–orbit coupling.", "The remaining notes are on the crystal's structure and ground state.", "Few compounds of Pa have been made, so a missing competing phase is likelier than usual.", "The ground state's moments on uranium are the spins alone, without the orbital moments that spin–orbit coupling brings. The real moments on uranium, and their order, may be quite different, or they may vanish.", "In our tests on UO₂, CeO₂ and CeF₃, the gap in r²SCAN+U was about 1 to 3 eV too narrow (against the measured gaps in Chen and Kaltsoyannis, J. Phys. Chem. C 126, 11426, 2022; Lukens et al., Chemical Science, 2023; and Itoh et al., Journal of Luminescence, 2009).", "With spin–orbit coupling a gap in r²SCAN+U is usually too narrow, so it needn't be nearer the real one than the gap without.", "r²SCAN+U can choose the wrong magnetic order, or give one to a crystal that really has none."], "caution": "The crystal's structure or ground state is in some doubt; see the notes after the results.", "values": {"mean_charges_e": {"Cs": 0.82, "Pa": 2.95, "U": 2.83, "O": -1.23}, "mean_basin_volumes_Å3": {"Cs": 27.6, "Pa": 15.8, "U": 15.5, "O": 14.0}}, "structure": {"cell": {"a": 8.8}, "sites": [["Cs", "8c", 0.25, 0.25, 0.25], ["Pa", "2a", 0, 0, 0], ["U", "6b", 0, 0.5, 0.5], ["O", "12d", 0.25, 0, 0.5], ["O", "12e", 0.2513, 0, 0]], "relaxed_in": "r²SCAN+U (U = 1 eV on uranium)", "starting_structure": "a calculated one from the Alexandria database"}, "ground_state": {"method": "r²SCAN+U", "program": "our DFT code", "energy_above_hull_meV_per_atom": 1, "magnetic_order": "antiferromagnetic"}, "notes_on_the_results": {"notes": ["The remaining notes are on the crystal's structure and ground state.", "The ground state's band edges weren't searched for again with spin–orbit coupling, so its gap with that may be too wide."]}, "run_times": {"this_property": ["Our DFT code, r²SCAN+U single point with Bader charges (40 atoms, 54 k-points, spin-polarised): 69 s on 16 vCPUs (Intel Xeon)."]}}